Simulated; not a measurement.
{"formula": "Tl3Tm2ScTe6", "space_group": "C2/m", "property": "band gap", "method": {"name": "HSE06, without phonons or spin–orbit coupling", "program": "our DFT code", "known_error": "We have no test on a narrow gap among heavy atoms with 4f electrons in the core, and in our tests on 56 compounds of Tl, Pb or Bi, HSE06 without spin–orbit coupling missed the measured gap by 0.5 eV on average, and was usually too wide."}, "notes": ["HSE06's band edges were sought on its k-mesh, at points where the ground state's bands lie at or near their edges, and where its own levels pointed to a narrower gap. So a place that symmetry doesn't fix is usually taken from those bands, and is only rough.", "Real 4f levels can lie within the gap, and absorb light below it.", "Coordinates of k are in the reciprocal axes of the conventional cell.", "The remaining notes are on the crystal's structure and ground state.", "Tm is calculated as trivalent, with its 4f electrons held in the core, so their moment and levels are left out. Its PAW file is pslibrary's, regenerated with an added f projector that was set by agreement with VASP.", "Tm's empty 4f level may really lie below the conduction band, and narrow the gap.", "The ground state's values with spin–orbit coupling are our DFT code's without it, plus the changes that VASP finds in r²SCAN, since our DFT code can't add it with our PAW files that hold 4f electrons in the core."], "caution": "Some of these results are doubtful; see the notes after them.", "structure": {"cell": {"a": 7.473, "b": 12.937, "c": 8.451, "beta": 107.13}, "sites": [["Tl", "2a", 0, 0, 0], ["Tl", "4g", 0, 0.3299, 0], ["Tm", "4h", 0, 0.1662, 0.5], ["Sc", "2d", 0, 0.5, 0.5], ["Te", "4i", 0.2451, 0, 0.7115], ["Te", "8j", 0.2321, 0.3373, 0.7085]], "relaxed_in": "r²SCAN+rVV10", "starting_structure": "a calculated one from the Alexandria database"}, "values": {"band_gap_eV": 0.8, "gap_type": "indirect", "valence_top_at": "zone-boundary point k = (0, 0, 0.5)", "conduction_bottom_at": "near k = (0.54, 0.38, −0.35)", "least_direct_gap_eV": 1.29, "least_direct_gap_at": "zone-boundary point k = (0, 0, 0.5)", "band_gap_with_spin_orbit_eV": null}, "ground_state": {"method": "r²SCAN+rVV10", "program": "our DFT code", "energy_above_hull_meV_per_atom": 2, "band_gap_eV": 0.52, "band_gap_with_spin_orbit_eV": 0.39, "magnetic_order_without_4f_moments": "none"}, "notes_on_the_results": {"notes": ["The gap with spin–orbit coupling isn't calculated, since our PAW files with 4f electrons in the core are only scalar-relativistic. The change that VASP finds in the ground state's gap can't stand in for it, since that gap is closed or may be inverted.", "Spin–orbit coupling, which is left out, may narrow this gap, or close or invert one so narrow.", "The remaining notes are on the crystal's structure and ground state.", "The ground state's band edges weren't searched for again with spin–orbit coupling, so its gap with that may be too wide."]}, "run_times": {"this_property": ["Our DFT code, HSE06 single point with band energies (12 atoms, 45 k-points, bands at 7 k-points): 10 min on 16 vCPUs (Intel Xeon)."]}}